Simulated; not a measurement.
{"formula": "C25H28N2O12S2", "space_group": "P1", "property": "effective masses", "method": {"name": "r²SCAN+rVV10 without spin–orbit coupling or phonons, as the bare bands' conductivity masses, averaged over each edge's carriers at 300 K", "program": "The DFT code and BoltzTraP2 26.3.1"}, "notes": ["A carrier's mass is the harmonic mean over directions.", "The distance to the next band is the least at one k-point, among the states within 0.1 eV of the edge.", "A density-of-states mass gives the effective density of states at 300 K, and can lie under the conductivity mass where a band isn't parabolic.", "Values are capped at 50 mₑ. A heavier mass is only rough, and the interpolation's noise can make it far too light.", "Coordinates of k are in the reciprocal axes of the conventional cell.", "The remaining notes are on the crystal's structure and ground state.", "In a crystal of molecules, the gap in r²SCAN+rVV10 was typically 35 to 45% narrower than by G₀W₀ in our tests."], "values": {"electron_mass_mₑ": 17, "electron_masses_by_direction_mₑ": {"at 2° from a": 6.3, "at 3° from the normal to the ac plane": 50, "normal to the ab plane": "over 50"}, "electron_density_of_states_mass_mₑ": 9.9, "effective_density_of_conduction_states_at_300_K_per_cm3": 7.9e+20, "conduction_bottom_at": "zone-boundary point k = (0.5, 0.5, 0)", "distance_to_the_next_conduction_band_eV": 0.12, "hole_mass_mₑ": 8.9, "hole_masses_by_direction_mₑ": {"at 3° from a": 3.9, "at 13° from b": 15, "at 13° from the normal to the ab plane": "over 50"}, "hole_density_of_states_mass_mₑ": 6.7, "effective_density_of_valence_states_at_300_K_per_cm3": 4.4e+20, "valence_top_at": "zone-boundary point k = (0.5, 0, 0.5)", "distance_to_the_next_valence_band_eV": 0.29}, "structure": {"cell": {"a": 7.176, "b": 8.113, "c": 11.401, "alpha": 87.49, "beta": 84.78, "gamma": 84.92}, "sites": [["C", "1a", 0, 0, 0], ["C", "1a", -0.0078, 0.2484, 0.1283], ["C", "1a", 0.0334, 0.1529, 0.552], ["C", "1a", 0.106, 0.0925, 0.0842], ["C", "1a", 0.1206, 0.8494, 0.9529], ["C", "1a", 0.2388, 0.7672, 0.4032], ["C", "1a", 0.2451, 0.5147, 0.2846], ["C", "1a", 0.3247, 0.4641, 0.7975], ["C", "1a", 0.3571, 0.6131, 0.3602], ["C", "1a", 0.379, 0.3091, 0.7378], ["C", "1a", 0.4777, 0.3038, 0.632], ["C", "1a", 0.506, -0.0035, 0.6176], ["C", "1a", 0.5353, 0.1542, 0.5678], ["C", "1a", 0.5631, 0.8558, 0.5552], ["C", "1a", 0.6243, 0.1674, 0.4533], ["C", "1a", 0.6502, 0.8723, 0.4415], ["C", "1a", 0.6808, 0.0273, 0.3898], ["C", "1a", 0.6699, 0.5838, 0.9599], ["C", "1a", 0.706, 0.7391, 0.911], ["C", "1a", 0.7265, 0.4451, 0.8949], ["C", "1a", 0.7987, 0.7575, 0.7989], ["C", "1a", 0.8215, 0.46, 0.7823], ["C", "1a", 0.8563, 0.6181, 0.7354], ["C", "1a", 0.8797, 0.3114, 0.7174], ["C", "1a", 0.9784, 0.3075, 0.6116], ["H", "1a", 0.0732, 0.8525, 0.5323], ["H", "1a", 0.056, 0.2965, 0.2014], ["H", "1a", 0.1158, 0.4822, 0.3342], ["H", "1a", 0.1408, 0.007, 0.1573], ["H", "1a", 0.1625, 0.0679, 0.4093], ["H", "1a", 0.2087, 0.5872, 0.2058], ["H", "1a", 0.2392, 0.1232, 0.0379], ["H", "1a", 0.2005, 0.5477, 0.9419], ["H", "1a", 0.2811, 0.7687, 0.8206], ["H", "1a", 0.3297, 0.4014, 0.2594], ["H", "1a", 0.3356, 0.1987, 0.7856], ["H", "1a", 0.3952, 0.5373, 0.4371], ["H", "1a", 0.4413, 0.9834, 0.7066], ["H", "1a", 0.507, 0.7408, 0.224], ["H", "1a", 0.5203, 0.4193, 0.5903], ["H", "1a", 0.5412, 0.7347, 0.5953], ["H", "1a", 0.5973, 0.5719, 0.047], ["H", "1a", 0.6519, 0.2888, 0.4155], ["H", "1a", 0.6952, 0.3234, 0.9302], ["H", "1a", 0.7495, 0.0375, 0.3015], ["H", "1a", 0.8244, 0.8791, 0.761], ["H", "1a", 0.8383, 0.1952, 0.7586], ["H", "1a", 0.8493, 0.8625, 0.1302], ["H", "1a", 0.8486, 0.2238, 0.1595], ["H", "1a", 0.9267, 0.6324, 0.648], ["H", "1a", 0.9631, 0.0826, 0.9259], ["H", "1a", 0.9852, 0.345, 0.0589], ["H", "1a", 1.0211, 0.4185, 0.5643], ["O", "1a", 0.122, 0.1768, 0.447], ["O", "1a", 0.1197, 0.7143, 0.0055], ["O", "1a", 0.1334, 0.742, 0.501], ["O", "1a", 0.2207, 0.8776, 0.8532], ["O", "1a", 0.2451, 0.9008, 0.349], ["O", "1a", 0.2392, 0.4391, 0.9034], ["O", "1a", 0.3538, 0.6032, 0.7547], ["O", "1a", 0.5019, 0.8772, 0.0854], ["O", "1a", 0.6142, 0.0551, 0.9138], ["O", "1a", 0.7443, 0.5567, 0.4424], ["O", "1a", 0.8547, 0.7302, 0.2682], ["O", "1a", 1.0015, 0.0143, 0.5949], ["N", "1a", 0.5292, 0.6557, 0.2916], ["N", "1a", 0.8273, 0.9496, 0.0639], ["S", "1a", 0.6463, 0.9163, 0.9946], ["S", "1a", 0.7108, 0.6932, 0.3599]], "relaxed_in": "r²SCAN+rVV10", "starting_structure": "a measured one from the Crystallography Open Database"}, "ground_state": {"method": "r²SCAN+rVV10", "program": "dft", "energy_above_hull_meV_per_atom": 206, "magnetic_order": "none"}, "notes_on_the_results": {"notes": ["Electrons, whose edge lies at the zone-boundary point k = (0.5, 0.5, 0): 6.35 mₑ at 2° from a, 49.9 at 3° from the normal to the ac plane and 540 normal to the ab plane, with a harmonic mean of 16.7. Their density-of-states mass, with all bands and valleys, is 9.94 mₑ. At the edge's own wavevector, the next band lies 0.38 eV higher. Among the states within 0.1 eV of the edge, that vertical distance falls to about 0.12 eV.", "Holes, whose edge lies at the zone-boundary point k = (0.5, 0, 0.5): 3.90 mₑ at 3° from a, 15.3 at 13° from b and 74 at 13° from the normal to the ab plane, with a harmonic mean of 8.94. Their density-of-states mass, with all bands and valleys, is 6.71 mₑ. At the edge's own wavevector, the next band lies 0.55 eV lower. Among the states within 0.1 eV of the edge, that vertical distance falls to about 0.29 eV."], "on_the_method": {"known_error": "We have no test on crystals of molecules or on bands as narrow as its electrons' and holes', whose masses depend strongly on the functional, and whose real carriers often hop as small polarons."}}, "run_times": {"this_property": ["r²SCAN+rVV10 single point with band energies, 4 runs (69 atoms, 18 k-points): from 66 s (bands at 46 k-points) to 4.7 min (bands at 286 k-points) on 16 vCPUs, summing to 11 min.", "BoltzTraP2, band interpolation and Boltzmann transport (69 atoms, 4 bands, 296 irreducible k-points): 2 s on 4 vCPUs (AMD EPYC).", "Together these used 2.9 vCPU-hours."]}}